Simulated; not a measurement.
{"material": "V on α-Ga₂O₃(0001)", "family": "contacts to zinc oxide and gallium oxide", "design": {"semiconductor": "alpha-Ga2O3", "face": "(0001)", "contact": "V"}, "name": "V on α-Ga₂O₃(0001)", "semiconductor": "alpha-Ga2O3", "semiconductor_face": "(0001)", "contact": "V", "contact_structure": "bcc", "contact_space_group": "Im-3m", "spin": "none, so any magnetic order is left out", "terminating_element": null, "segregated_element": null, "method": "Periodic cells of alternating semiconductor and contact, each with two interfaces and its own orientation of the contact, which takes the strain. The learned potential PET-MAD chose each cell's endings and arrangement. Our DFT code then relaxed all but the semiconductor's middle in r²SCAN (PAW, 480 eV). A barrier joins r²SCAN's Fermi level to the bulk's HSE06 band edges through the electrostatic potential in that middle, with spin–orbit coupling in the valence edge. It and the interface energy are means of the cell's two interfaces. The interface energy is against the bulk semiconductor and the strained contact, whose strain energy is the learned potential's, at the chemical potentials given, which are in the middle of any range that is left free, and against the pure element for any added atoms. That with no reservoir has each cell at the potentials that favour it least, of those that the two crystals allow. A relaxation has settled once its forces are under 0.12 eV/Å and the next step promises under 0.03 eV, or once they are under 0.35 eV/Å and two steps have gained under 0.03 eV.", "check_against_measurements": {"summary": "This method failed its comparison with measurements on such contacts. Against published electron barriers of 28 contacts on ZnO and β-Ga₂O₃, it was 0.57 eV off (root mean square), and 0.28 eV too low on average. The difference between two contacts was 0.75 eV off, which is worse than the 0.25 eV of predicting none, as it makes barriers vary with the metal far more than measured ones do. Compounds and interface energies are unchecked. That comparison came before the search was made to favour stoichiometric faces, and a rerun of most of its cases was still worse than predicting none. The calculated gaps of ZnO and β-Ga₂O₃ are only 2.50 and 4.19 eV, against a measured 3.35 (as quoted in Allen's thesis, University of Canterbury, 2008) and 4.88 (as quoted by Mock et al., Physical Review B 96, 245205, 2017), so hole barriers are probably too low. So these values are this method's, and aren't known to be a real contact's.", "properties": {}}, "notes": ["every interface is clean and at 0 K; the search lets the outer 3 to 4 Å of each crystal mix, which for a reactive metal can take up most or all of the contact, as that may be only 11 Å thick", "the search is short and can miss the lowest arrangement, and the barriers have no image lowering or band bending", "the k-mesh is shifted to leave out the zone's centre, so states at a band's very edge aren't sampled; a negative barrier means that the Fermi level lies in the band, and its size is rough", "VASP supplied the band edges' small steps from the k-mesh to the true extrema, and the spin–orbit shift", "in choosing the cells, any more or less O than a stoichiometric face has was priced at whichever end of the semiconductor's range of chemical potentials favours it least"], "caution": "Some of these results are doubtful; see the notes after them.", "electron_barrier_eV": -0.08, "hole_barrier_eV": 4.71, "hse06_band_gap_eV": 4.62, "interface_energy_J_per_m2": -3.12, "interface_energy_with_no_reservoir_J_per_m2": -0.4, "values_are": "means over the cells", "cells_without_a_result": 0, "barrier_standard_error_eV": 0.17, "barrier_standard_error_is": "from the difference between a cell's two interfaces", "chemical_potentials_against_the_elements_eV": {"Ga": -2.59, "O": -1.72, "V": 0.0}, "cells": [{"contact_face": "(110)", "contact_strains_percent": [2.4, 0.3], "area_angstrom2": 64.5, "formula": "Ga54O92V69", "electron_barrier_eV": -0.29, "hole_barrier_eV": 4.91, "interface_energy_J_per_m2": -2.76, "rough_electron_barriers_at_the_semiconductors_upper_and_lower_faces_from_the_field_in_its_middle_eV": [-0.05, -0.52], "depth_of_the_deepest_atom_whose_bonding_differs_from_the_bulks_angstrom": 5.1, "k_mesh": [6, 2, 1], "largest_force_eV_per_angstrom": 0.049, "relaxation_settled": true, "thickest_mixed_layer_angstrom": 0.9, "contact_atoms": 69, "contact_atoms_over_3.6_angstrom_from_the_semiconductors": 31, "structure_from_the_learned_potential": {"lattice_angstrom": [[4.984, 0.0, 0.0], [-2.492, 12.95, 0.0], [0.304, 4.207, 35.838]], "species": ["V", "V", "V", "V", "V", "V", "V", "V", "V", "V", "V", "O", "V", "V", "V", "V", "V", "V", "V", "V", "V", "O", "O", "O", "O", "O", "O", "O", "O", "O", "Ga", "Ga", "Ga", "Ga", "Ga", "Ga", "O", "O", "O", "O", "O", "O", "O", "O", "O", "Ga", "Ga", "Ga", "Ga", "Ga", "Ga", "O", "O", "O", "O", "O", "O", "O", "O", "O", "Ga", "Ga", "Ga", "Ga", "Ga", "Ga", "O", "O", "O", "O", "O", "O", "O", "O", "O", "Ga", "Ga", "Ga", "Ga", "Ga", "Ga", "O", "O", "O", "O", "O", "O", "O", "O", "O", "Ga", "Ga", "Ga", "Ga", "Ga", "Ga", "O", "O", "O", "O", "O", "O", "O", "O", "O", "Ga", "Ga", "Ga", "Ga", "Ga", "Ga", "O", "O", "O", "O", "O", "O", "O", "O", "O", "Ga", "Ga", "Ga", "Ga", "Ga", "Ga", "O", "O", "O", "O", "O", "O", "O", "O", "O", "Ga", "Ga", "Ga", "Ga", "Ga", "Ga", "O", "O", "O", "O", "O", "O", "O", "O", "O", "Ga", "Ga", "Ga", "Ga", "Ga", "Ga", "O", "O", "O", "O", "O", "O", "O", "O", "O", "V", "V", "V", "V", "V", "V", "V", "V", "V", "O", "V", "V", "V", "V", "V", "V", "V", "V", "V", "V", "V", "V", "V", "V", "V", "V", "V", "V", "V", "V", "V", "V", "V", "V", "V", "V", "V", "V", "V", "V", "V", "V", "V", "V", "V", "V", "V", "V", "V", "V"], "cartesian_positions_angstrom": [[1.118, 8.624, -12.796], [-1.728, 9.978, -12.777], [0.465, 11.317, -12.702], [-1.095, 7.35, -12.671], [-2.304, 12.608, -12.646], [1.643, 6.051, -12.625], [2.414, 0.967, -12.574], [-0.288, 2.224, -12.556], [-0.631, 4.791, -12.552], [2.034, 3.513, -12.531], [-0.213, 9.349, -10.906], [0.38, 11.246, -10.717], [2.072, 10.319, -10.621], [-1.3, 12.054, -10.578], [0.461, 6.825, -10.558], [3.127, 5.547, -10.483], [2.755, 7.988, -10.521], [3.572, 0.162, -10.474], [0.966, 1.633, -10.445], [3.384, 2.886, -10.436], [0.709, 4.191, -10.425], [1.081, 8.642, -9.503], [4.253, 1.488, -9.16], [-1.474, 9.587, -9.212], [2.175, 11.777, -9.206], [4.05, 4.357, -9.109], [1.444, 5.598, -9.129], [1.822, 2.892, -9.098], [1.858, 0.323, -9.064], [-0.946, 6.941, -9.085], [-0.164, 8.55, -8.093], [2.434, 4.329, -7.981], [0.153, 0.144, -7.986], [-0.072, 5.719, -7.714], [2.587, 1.482, -7.658], [2.517, 10.17, -7.627], [0.75, 10.023, -7.028], [0.702, 7.303, -6.83], [3.545, 0.044, -6.784], [0.915, 4.351, -6.763], [3.268, 3.002, -6.753], [-1.654, 11.654, -6.787], [3.226, 5.637, -6.75], [0.871, 1.382, -6.73], [-1.572, 8.666, -6.748], [2.426, 7.197, -5.931], [0.064, 11.516, -5.945], [0.014, 2.898, -5.893], [2.501, 4.333, -5.223], [-0.053, 8.602, -5.258], [5.012, 0.012, -5.233], [-0.745, 4.194, -4.509], [1.709, 5.908, -4.528], [-1.014, 7.171, -4.52], [1.711, 8.53, -4.572], [-0.751, 10.207, -4.554], [1.534, 11.486, -4.566], [-0.718, 12.818, -4.527], [4.234, 1.578, -4.517], [1.519, 2.886, -4.51], [0.0, 5.755, -3.657], [2.492, 10.072, -3.657], [2.492, 1.439, -3.657], [2.492, 7.194, -3.064], [0.0, 11.511, -3.064], [0.0, 2.878, -3.064], [3.249, 8.761, -2.24], [0.757, 7.066, -2.24], [3.471, 5.755, -2.24], [3.249, 0.128, -2.24], [-1.736, 11.382, -2.24], [0.979, 10.072, -2.24], [0.757, 4.445, -2.24], [3.249, 2.75, -2.24], [0.979, 1.439, -2.24], [0.0, 8.633, -1.417], [0.0, 0.0, -1.417], [2.492, 4.316, -1.417], [0.0, 5.755, -0.823], [2.492, 10.072, -0.823], [2.492, 1.439, -0.823], [1.736, 5.627, 0.0], [-0.757, 7.322, 0.0], [1.513, 8.633, 0.0], [-0.757, 9.944, 0.0], [1.736, 11.639, 0.0], [-0.979, 12.95, 0.0], [4.228, 1.311, 0.0], [1.736, 3.006, 0.0], [4.005, 4.316, 0.0], [2.492, 7.194, 0.823], [0.0, 11.511, 0.823], [0.0, 2.878, 0.823], [0.0, 8.633, 1.417], [2.492, 12.95, 1.417], [2.492, 4.316, 1.417], [0.757, 10.2, 2.24], [3.249, 8.505, 2.24], [0.979, 7.194, 2.24], [0.757, 1.567, 2.24], [0.757, 12.821, 2.24], [-1.513, 11.511, 2.24], [3.249, 5.884, 2.24], [0.757, 4.188, 2.24], [3.471, 2.878, 2.24], [2.492, 10.072, 3.064], [2.492, 1.439, 3.064], [0.0, 5.755, 3.064], [2.492, 7.194, 3.657], [0.0, 11.511, 3.657], [0.0, 2.878, 3.657], [-0.765, 7.066, 4.527], [1.742, 8.757, 4.524], [-0.98, 10.086, 4.527], [1.726, 11.384, 4.532], [1.743, 0.119, 4.534], [4.01, 1.445, 4.532], [1.726, 2.741, 4.525], [-0.748, 4.439, 4.521], [1.52, 5.765, 4.526], [-0.0, 8.642, 5.286], [2.493, 12.949, 5.306], [2.494, 4.31, 5.283], [2.486, 10.082, 5.896], [2.493, 1.429, 5.896], [0.006, 5.757, 5.883], [3.24, 3.001, 6.766], [0.991, 4.329, 6.767], [3.267, 5.612, 6.763], [0.76, 9.942, 6.776], [-1.521, 8.647, 6.776], [0.742, 7.325, 6.774], [0.766, 1.302, 6.788], [-1.754, 11.637, 6.803], [3.464, 0.013, 6.805], [0.0, 2.885, 7.459], [2.494, 7.182, 7.449], [-0.006, 11.506, 7.534], [-0.007, 8.638, 8.142], [2.504, 4.318, 8.146], [2.478, 12.955, 8.173], [1.7, 5.889, 8.987], [-0.738, 4.232, 9.002], [-0.768, 10.181, 9.024], [1.591, 2.868, 9.028], [-0.97, 7.196, 9.02], [4.222, 1.57, 9.055], [1.706, 8.569, 9.058], [1.478, 11.516, 9.059], [-0.796, 12.842, 9.083], [2.494, 10.104, 9.838], [2.516, 1.418, 9.918], [-0.011, 5.775, 9.893], [0.064, 2.916, 10.228], [2.455, 7.193, 10.221], [-0.068, 11.514, 10.354], [-1.767, 11.184, 11.287], [0.746, 4.42, 11.308], [3.224, 0.095, 11.346], [3.354, 5.831, 11.334], [0.787, 7.054, 11.342], [1.073, 1.666, 11.389], [3.515, 2.879, 11.428], [3.062, 8.558, 11.44], [0.707, 10.159, 11.554], [1.863, 3.094, 12.654], [1.641, 5.71, 12.641], [-0.804, 4.446, 12.651], [-0.9, 7.158, 12.666], [1.424, 8.539, 12.674], [-1.03, 9.855, 12.688], [1.739, 11.386, 12.736], [4.366, 1.669, 12.769], [2.104, 0.504, 12.855], [0.317, -0.001, 13.504], [-1.044, 11.586, 14.65], [0.252, 6.392, 14.707], [2.534, 7.689, 14.716], [0.563, 3.823, 14.721], [3.25, 2.526, 14.753], [2.905, 5.119, 14.735], [1.897, 10.212, 14.786], [1.239, 12.866, 14.832], [-0.252, 8.96, 14.832], [0.988, 1.332, 14.953], [2.4, 0.577, 16.913], [-2.3, 12.21, 16.88], [1.944, 3.202, 16.859], [-0.361, 1.891, 16.895], [1.502, 5.774, 16.846], [-0.753, 4.486, 16.847], [1.032, 8.329, 16.875], [-1.215, 7.049, 16.859], [0.44, 10.944, 16.868], [-1.742, 9.638, 16.886], [1.073, 1.249, 18.956], [1.322, 12.868, 18.951], [0.583, 3.86, 18.988], [3.318, 2.564, 18.985], [0.106, 6.421, 19.003], [2.837, 5.144, 18.972], [-0.396, 8.982, 18.986], [2.354, 7.694, 19.01], [-0.91, 11.564, 18.969], [1.84, 10.266, 18.98], [-0.29, 1.895, 21.04], [2.463, 0.603, 21.017], [-0.828, 4.493, 21.117], [1.909, 3.23, 21.053], [-1.287, 7.067, 21.156], [1.442, 5.793, 21.14], [-1.744, 9.62, 21.13], [0.977, 8.342, 21.146], [-2.256, 12.207, 21.05], [0.5, 10.908, 21.088]]}, "structure_relaxed_in_r2scan": {"lattice_angstrom": [[4.984, 0.0, 0.0], [-2.492, 12.95, 0.0], [0.28, 4.16, 35.686]], "species": ["V", "V", "V", "V", "V", "V", "V", "V", "V", "V", "V", "O", "V", "V", "V", "V", "V", "V", "V", "V", "V", "O", "O", "O", "O", "O", "O", "O", "O", "O", "Ga", "Ga", "Ga", "Ga", "Ga", "Ga", "O", "O", "O", "O", "O", "O", "O", "O", "O", "Ga", "Ga", "Ga", "Ga", "Ga", "Ga", "O", "O", "O", "O", "O", "O", "O", "O", "O", "Ga", "Ga", "Ga", "Ga", "Ga", "Ga", "O", "O", "O", "O", "O", "O", "O", "O", "O", "Ga", "Ga", "Ga", "Ga", "Ga", "Ga", "O", "O", "O", "O", "O", "O", "O", "O", "O", "Ga", "Ga", "Ga", "Ga", "Ga", "Ga", "O", "O", "O", "O", "O", "O", "O", "O", "O", "Ga", "Ga", "Ga", "Ga", "Ga", "Ga", "O", "O", "O", "O", "O", "O", "O", "O", "O", "Ga", "Ga", "Ga", "Ga", "Ga", "Ga", "O", "O", "O", "O", "O", "O", "O", "O", "O", "Ga", "Ga", "Ga", "Ga", "Ga", "Ga", "O", "O", "O", "O", "O", "O", "O", "O", "O", "Ga", "Ga", "Ga", "Ga", "Ga", "Ga", "O", "O", "O", "O", "O", "O", "O", "O", "O", "V", "V", "V", "V", "V", "V", "V", "V", "V", "O", "V", "V", "V", "V", "V", "V", "V", "V", "V", "V", "V", "V", "V", "V", "V", "V", "V", "V", "V", "V", "V", "V", "V", "V", "V", "V", "V", "V", "V", "V", "V", "V", "V", "V", "V", "V", "V", "V", "V", "V"], "cartesian_positions_angstrom": [[1.139, 8.623, -12.803], [-1.706, 9.964, -12.794], [0.479, 11.325, -12.704], [-1.07, 7.344, -12.684], [-2.303, 12.615, -12.634], [1.645, 6.05, -12.628], [2.4, 0.985, -12.559], [-0.301, 2.22, -12.532], [-0.642, 4.786, -12.551], [2.026, 3.512, -12.504], [-0.225, 9.375, -10.929], [0.389, 11.252, -10.704], [2.073, 10.349, -10.632], [-1.304, 12.027, -10.552], [0.468, 6.809, -10.56], [3.122, 5.56, -10.471], [2.735, 7.991, -10.534], [3.572, 0.16, -10.455], [0.952, 1.622, -10.41], [3.383, 2.863, -10.418], [0.685, 4.171, -10.403], [1.058, 8.635, -9.522], [4.223, 1.455, -9.095], [-1.485, 9.537, -9.2], [2.178, 11.712, -9.119], [4.027, 4.352, -9.076], [1.422, 5.573, -9.09], [1.831, 2.86, -9.051], [1.823, 0.312, -9.008], [-0.936, 6.918, -9.06], [-0.182, 8.527, -8.112], [2.426, 4.326, -7.978], [0.156, 0.138, -7.967], [-0.078, 5.705, -7.72], [2.591, 1.484, -7.664], [2.507, 10.193, -7.658], [0.752, 10.004, -6.984], [0.698, 7.304, -6.809], [3.542, 0.046, -6.74], [0.916, 4.344, -6.73], [3.258, 3.0, -6.71], [-1.662, 11.648, -6.73], [3.22, 5.627, -6.719], [0.863, 1.369, -6.684], [-1.57, 8.67, -6.727], [2.426, 7.203, -5.942], [0.069, 11.513, -5.949], [0.009, 2.894, -5.894], [2.498, 4.334, -5.241], [-0.051, 8.606, -5.293], [5.016, 0.013, -5.242], [-0.755, 4.19, -4.475], [1.718, 5.905, -4.496], [-1.007, 7.182, -4.49], [1.706, 8.522, -4.537], [-0.741, 10.2, -4.515], [1.527, 11.498, -4.525], [-0.726, 12.817, -4.483], [4.24, 1.574, -4.476], [1.517, 2.896, -4.472], [0.0, 5.755, -3.657], [2.492, 10.072, -3.657], [2.492, 1.439, -3.657], [2.492, 7.194, -3.064], [0.0, 11.511, -3.064], [0.0, 2.878, -3.064], [3.249, 8.761, -2.24], [0.757, 7.066, -2.24], [3.471, 5.755, -2.24], [3.249, 0.128, -2.24], [-1.736, 11.382, -2.24], [0.979, 10.072, -2.24], [0.757, 4.445, -2.24], [3.249, 2.75, -2.24], [0.979, 1.439, -2.24], [0.0, 8.633, -1.417], [0.0, 0.0, -1.417], [2.492, 4.316, -1.417], [0.0, 5.755, -0.823], [2.492, 10.072, -0.823], [2.492, 1.439, -0.823], [1.736, 5.627, 0.0], [-0.757, 7.322, 0.0], [1.513, 8.633, 0.0], [-0.757, 9.944, 0.0], [1.736, 11.639, 0.0], [-0.979, 12.95, 0.0], [4.228, 1.311, 0.0], [1.736, 3.006, 0.0], [4.005, 4.316, 0.0], [2.492, 7.194, 0.823], [0.0, 11.511, 0.823], [0.0, 2.878, 0.823], [0.0, 8.633, 1.417], [2.492, 12.95, 1.417], [2.492, 4.316, 1.417], [0.757, 10.2, 2.24], [3.249, 8.505, 2.24], [0.979, 7.194, 2.24], [0.757, 1.567, 2.24], [0.757, 12.821, 2.24], [-1.513, 11.511, 2.24], [3.249, 5.884, 2.24], [0.757, 4.188, 2.24], [3.471, 2.878, 2.24], [2.492, 10.072, 3.064], [2.492, 1.439, 3.064], [0.0, 5.755, 3.064], [2.492, 7.194, 3.657], [0.0, 11.511, 3.657], [0.0, 2.878, 3.657], [-0.759, 7.069, 4.492], [1.736, 8.764, 4.492], [-0.982, 10.08, 4.495], [1.734, 11.387, 4.503], [1.739, 0.125, 4.502], [4.008, 1.438, 4.501], [1.734, 2.744, 4.49], [-0.754, 4.445, 4.489], [1.514, 5.758, 4.491], [-0.002, 8.642, 5.309], [2.496, 12.951, 5.332], [2.492, 4.312, 5.3], [2.485, 10.087, 5.913], [2.497, 1.429, 5.911], [0.003, 5.759, 5.898], [3.253, 3.009, 6.729], [0.989, 4.317, 6.727], [3.25, 5.626, 6.728], [0.749, 9.951, 6.746], [-1.52, 8.643, 6.737], [0.746, 7.334, 6.732], [0.763, 1.306, 6.748], [-1.741, 11.647, 6.772], [3.472, 0.004, 6.775], [0.005, 2.878, 7.492], [2.486, 7.198, 7.486], [-0.002, 11.511, 7.573], [-0.016, 8.654, 8.169], [2.509, 4.329, 8.155], [2.486, 12.943, 8.208], [1.696, 5.891, 8.954], [-0.731, 4.231, 8.966], [-0.786, 10.193, 9.008], [1.591, 2.872, 8.987], [-0.98, 7.196, 8.979], [4.24, 1.582, 9.011], [1.712, 8.558, 9.0], [1.492, 11.503, 9.038], [-0.769, 12.86, 9.048], [2.476, 10.08, 9.937], [2.544, 1.447, 9.956], [-0.022, 5.778, 9.907], [0.087, 2.922, 10.231], [2.445, 7.191, 10.221], [-0.068, 11.538, 10.363], [-1.722, 11.218, 11.304], [0.732, 4.435, 11.277], [3.25, 0.115, 11.314], [3.375, 5.848, 11.284], [0.794, 7.052, 11.301], [1.091, 1.684, 11.362], [3.515, 2.842, 11.366], [3.038, 8.613, 11.357], [0.789, 10.196, 11.486], [1.874, 3.117, 12.64], [1.65, 5.702, 12.625], [-0.817, 4.431, 12.64], [-0.875, 7.164, 12.636], [1.445, 8.533, 12.669], [-0.947, 9.821, 12.692], [1.764, 11.423, 12.736], [4.385, 1.681, 12.751], [2.136, 0.493, 12.859], [0.346, 0.02, 13.516], [-1.053, 11.565, 14.646], [0.253, 6.4, 14.707], [2.523, 7.668, 14.725], [0.568, 3.843, 14.732], [3.246, 2.544, 14.761], [2.905, 5.133, 14.721], [1.854, 10.183, 14.762], [1.231, 12.861, 14.795], [-0.267, 8.94, 14.837], [0.983, 1.347, 14.943], [2.372, 0.576, 16.878], [-2.346, 12.207, 16.872], [1.953, 3.191, 16.816], [-0.349, 1.902, 16.87], [1.501, 5.764, 16.799], [-0.75, 4.484, 16.81], [1.013, 8.352, 16.843], [-1.225, 7.04, 16.823], [0.375, 10.948, 16.843], [-1.75, 9.637, 16.893], [1.079, 1.227, 18.89], [1.29, 12.86, 18.883], [0.598, 3.86, 18.91], [3.323, 2.556, 18.914], [0.093, 6.401, 18.946], [2.846, 5.13, 18.898], [-0.442, 8.96, 18.934], [2.321, 7.668, 18.941], [-0.948, 11.541, 18.896], [1.8, 10.247, 18.913], [-0.297, 1.871, 20.921], [2.477, 0.551, 20.893], [-0.818, 4.475, 21.033], [1.922, 3.21, 20.946], [-1.314, 7.036, 21.079], [1.42, 5.78, 21.043], [-1.776, 9.572, 21.044], [0.946, 8.298, 21.06], [-2.262, 12.152, 20.938], [0.479, 10.851, 20.991]]}}, {"contact_face": "(110)", "contact_strains_percent": [4.5, -6.4], "area_angstrom2": 43.0, "formula": "Ga32O56V47", "electron_barrier_eV": -0.2, "hole_barrier_eV": 4.82, "interface_energy_J_per_m2": -3.05, "k_mesh": [6, 4, 1], "largest_force_eV_per_angstrom": 0.099, "relaxation_settled": true, "thickest_mixed_layer_angstrom": 0.9, "contact_atoms": 47, "contact_atoms_over_3.6_angstrom_from_the_semiconductors": 22, "structure_from_the_learned_potential": {"lattice_angstrom": [[4.984, 0.0, 0.0], [0.0, 8.633, 0.0], [2.369, -1.332, 33.909]], "species": ["V", "V", "V", "V", "V", "V", "V", "O", "V", "V", "V", "V", "V", "V", "O", "O", "O", "O", "O", "O", "Ga", "Ga", "Ga", "Ga", "O", "O", "O", "O", "O", "O", "Ga", "Ga", "Ga", "Ga", "O", "O", "O", "O", "O", "O", "Ga", "Ga", "Ga", "Ga", "O", "O", "O", "O", "O", "O", "Ga", "Ga", "Ga", "Ga", "O", "O", "O", "O", "O", "O", "Ga", "Ga", "Ga", "Ga", "O", "O", "O", "O", "O", "O", "Ga", "Ga", "Ga", "Ga", "O", "O", "O", "O", "O", "O", "Ga", "Ga", "Ga", "Ga", "O", "O", "O", "O", "O", "O", "Ga", "Ga", "Ga", "Ga", "O", "O", "O", "O", "O", "O", "V", "V", "V", "V", "V", "V", "O", "V", "V", "V", "V", "V", "V", "V", "V", "V", "V", "V", "V", "V", "V", "V", "V", "V", "V", "V", "V", "V", "V", "V", "V", "V", "V", "V", "V"], "cartesian_positions_angstrom": [[4.103, 1.62, -12.721], [0.454, 5.541, -12.594], [1.285, 2.978, -12.622], [2.563, 6.666, -12.584], [3.477, 4.199, -12.456], [1.913, 0.491, -12.544], [4.701, 7.902, -12.518], [4.747, 2.898, -11.264], [2.977, 2.458, -10.557], [0.774, 4.446, -10.493], [0.752, 1.299, -10.475], [3.493, 5.909, -10.41], [0.965, 7.182, -10.414], [3.256, 8.52, -10.411], [1.738, 5.656, -9.246], [4.346, 7.193, -9.123], [1.6, 0.072, -9.126], [4.016, 1.289, -9.116], [1.768, 2.781, -9.085], [4.233, 4.578, -9.04], [2.544, 4.301, -8.076], [4.979, 8.625, -7.98], [2.497, 1.441, -7.673], [4.972, 5.726, -7.619], [3.28, 2.975, -6.804], [1.0, 4.318, -6.796], [0.759, 7.265, -6.784], [0.789, 1.309, -6.773], [3.437, 0.007, -6.771], [3.258, 5.639, -6.765], [0.016, 2.878, -5.924], [2.487, 7.189, -5.911], [4.98, 0.004, -5.22], [2.497, 4.321, -5.272], [1.746, 8.504, -4.524], [4.22, 1.581, -4.525], [1.519, 2.866, -4.536], [4.245, 4.191, -4.539], [1.729, 5.888, -4.52], [4.003, 7.186, -4.523], [2.492, 1.439, -3.657], [0.0, 5.755, -3.657], [0.0, 2.878, -3.064], [2.492, 7.194, -3.064], [0.757, 4.445, -2.24], [3.249, 2.75, -2.24], [0.979, 1.439, -2.24], [3.249, 0.128, -2.24], [0.757, 7.066, -2.24], [3.471, 5.755, -2.24], [2.492, 4.316, -1.417], [0.0, 0.0, -1.417], [2.492, 1.439, -0.823], [0.0, 5.755, -0.823], [4.228, 1.311, 0.0], [1.736, 3.006, 0.0], [4.005, 4.316, 0.0], [1.736, 5.627, 0.0], [4.228, 7.322, 0.0], [1.513, 8.633, 0.0], [0.0, 2.878, 0.823], [2.492, 7.194, 0.823], [2.492, 4.316, 1.417], [4.984, 8.633, 1.417], [3.249, 5.884, 2.24], [0.757, 4.188, 2.24], [3.471, 2.878, 2.24], [0.757, 1.567, 2.24], [3.249, 8.505, 2.24], [0.979, 7.194, 2.24], [0.0, 5.755, 3.064], [2.492, 1.439, 3.064], [0.0, 2.878, 3.657], [2.492, 7.194, 3.657], [1.733, 2.743, 4.528], [4.236, 4.443, 4.524], [1.509, 5.764, 4.523], [4.219, 7.054, 4.52], [1.749, 0.13, 4.521], [4.006, 1.449, 4.528], [2.49, 4.321, 5.24], [4.989, 8.628, 5.232], [-0.005, 5.745, 5.917], [2.498, 1.451, 5.926], [0.763, 7.307, 6.757], [3.436, 8.615, 6.77], [3.241, 5.659, 6.777], [0.768, 1.347, 6.785], [0.951, 4.3, 6.786], [3.304, 2.994, 6.794], [2.465, 7.2, 7.651], [0.031, 2.87, 7.733], [4.967, 0.016, 7.993], [2.509, 4.302, 7.996], [4.252, 1.499, 9.084], [1.58, 8.431, 9.091], [4.062, 7.264, 9.084], [1.812, 5.781, 9.114], [1.573, 3.027, 9.135], [4.143, 4.251, 9.173], [0.781, 7.094, 10.388], [3.395, 5.797, 10.404], [0.897, 4.441, 10.426], [3.219, 8.433, 10.452], [3.337, 3.006, 10.501], [0.585, 1.361, 10.529], [2.406, 1.39, 11.141], [2.125, 6.551, 12.507], [4.364, 7.76, 12.517], [4.903, 5.31, 12.568], [0.69, 2.928, 12.602], [3.689, 1.59, 12.632], [1.528, 0.351, 12.653], [2.777, 4.137, 12.628], [4.306, 3.468, 14.784], [2.195, 2.248, 14.764], [0.086, 1.007, 14.794], [3.569, 5.945, 14.746], [1.439, 4.704, 14.76], [2.913, 8.41, 14.743], [0.744, 7.166, 14.737], [2.906, 4.097, 16.966], [0.782, 2.864, 16.97], [3.616, 1.629, 16.966], [2.171, 6.555, 16.948], [0.05, 5.329, 16.962], [1.466, 0.379, 16.958], [4.296, 7.779, 16.951], [1.44, 4.694, 19.162], [4.334, 3.464, 19.176], [2.209, 2.266, 19.154], [0.734, 7.159, 19.149], [3.566, 5.936, 19.156], [0.079, 1.023, 19.132], [2.908, 8.416, 19.147]]}, "structure_relaxed_in_r2scan": {"lattice_angstrom": [[4.984, 0.0, 0.0], [0.0, 8.633, 0.0], [2.376, -1.315, 33.789]], "species": ["V", "V", "V", "V", "V", "V", "V", "O", "V", "V", "V", "V", "V", "V", "O", "O", "O", "O", "O", "O", "Ga", "Ga", "Ga", "Ga", "O", "O", "O", "O", "O", "O", "Ga", "Ga", "Ga", "Ga", "O", "O", "O", "O", "O", "O", "Ga", "Ga", "Ga", "Ga", "O", "O", "O", "O", "O", "O", "Ga", "Ga", "Ga", "Ga", "O", "O", "O", "O", "O", "O", "Ga", "Ga", "Ga", "Ga", "O", "O", "O", "O", "O", "O", "Ga", "Ga", "Ga", "Ga", "O", "O", "O", "O", "O", "O", "Ga", "Ga", "Ga", "Ga", "O", "O", "O", "O", "O", "O", "Ga", "Ga", "Ga", "Ga", "O", "O", "O", "O", "O", "O", "V", "V", "V", "V", "V", "V", "O", "V", "V", "V", "V", "V", "V", "V", "V", "V", "V", "V", "V", "V", "V", "V", "V", "V", "V", "V", "V", "V", "V", "V", "V", "V", "V", "V", "V"], "cartesian_positions_angstrom": [[4.104, 1.603, -12.676], [0.457, 5.548, -12.59], [1.285, 2.977, -12.575], [2.558, 6.671, -12.582], [3.476, 4.204, -12.438], [1.919, 0.475, -12.537], [4.698, 7.893, -12.508], [4.73, 2.886, -11.242], [2.945, 2.462, -10.537], [0.726, 4.456, -10.476], [0.741, 1.302, -10.439], [3.45, 5.962, -10.407], [0.954, 7.213, -10.4], [3.243, 8.526, -10.375], [1.655, 5.639, -9.163], [4.362, 7.177, -9.058], [1.595, 0.097, -9.058], [4.004, 1.283, -9.061], [1.765, 2.767, -9.023], [4.192, 4.57, -9.021], [2.542, 4.294, -8.073], [4.971, 8.63, -7.964], [2.488, 1.438, -7.676], [4.99, 5.737, -7.668], [3.27, 2.978, -6.752], [0.997, 4.323, -6.752], [0.75, 7.278, -6.724], [0.779, 1.302, -6.715], [3.438, 0.016, -6.718], [3.265, 5.636, -6.728], [0.016, 2.885, -5.93], [2.488, 7.184, -5.918], [4.981, 0.001, -5.239], [2.5, 4.321, -5.296], [1.734, 8.501, -4.473], [4.228, 1.572, -4.478], [1.518, 2.881, -4.49], [4.238, 4.187, -4.492], [1.738, 5.883, -4.479], [4.002, 7.19, -4.478], [2.492, 1.439, -3.657], [0.0, 5.755, -3.657], [0.0, 2.878, -3.064], [2.492, 7.194, -3.064], [0.757, 4.445, -2.24], [3.249, 2.75, -2.24], [0.979, 1.439, -2.24], [3.249, 0.128, -2.24], [0.757, 7.066, -2.24], [3.471, 5.755, -2.24], [2.492, 4.316, -1.417], [0.0, 0.0, -1.417], [2.492, 1.439, -0.823], [0.0, 5.755, -0.823], [4.228, 1.311, 0.0], [1.736, 3.006, 0.0], [4.005, 4.316, 0.0], [1.736, 5.627, 0.0], [4.228, 7.322, 0.0], [1.513, 8.633, 0.0], [0.0, 2.878, 0.823], [2.492, 7.194, 0.823], [2.492, 4.316, 1.417], [4.984, 8.633, 1.417], [3.249, 5.884, 2.24], [0.757, 4.188, 2.24], [3.471, 2.878, 2.24], [0.757, 1.567, 2.24], [3.249, 8.505, 2.24], [0.979, 7.194, 2.24], [0.0, 5.755, 3.064], [2.492, 1.439, 3.064], [0.0, 2.878, 3.657], [2.492, 7.194, 3.657], [1.737, 2.751, 4.482], [4.228, 4.446, 4.482], [1.51, 5.751, 4.476], [4.225, 7.06, 4.475], [1.734, 0.13, 4.48], [4.004, 1.441, 4.484], [2.489, 4.318, 5.261], [4.982, 8.628, 5.265], [-0.007, 5.748, 5.922], [2.491, 1.442, 5.93], [0.765, 7.309, 6.712], [3.45, 8.616, 6.725], [3.234, 5.654, 6.73], [0.755, 1.34, 6.743], [0.95, 4.297, 6.736], [3.281, 2.997, 6.741], [2.473, 7.199, 7.664], [0.008, 2.876, 7.725], [4.977, 0.012, 8.011], [2.494, 4.302, 7.993], [4.238, 1.485, 9.036], [1.607, 8.392, 9.021], [4.051, 7.274, 9.051], [1.832, 5.765, 9.086], [1.534, 3.008, 9.088], [4.123, 4.211, 9.089], [0.815, 7.078, 10.37], [3.42, 5.811, 10.396], [0.884, 4.419, 10.418], [3.189, 8.423, 10.443], [3.327, 2.97, 10.449], [0.53, 1.53, 10.529], [2.36, 1.38, 11.131], [2.153, 6.541, 12.508], [4.374, 7.769, 12.49], [4.957, 5.36, 12.603], [0.759, 2.965, 12.572], [3.703, 1.629, 12.582], [1.549, 0.312, 12.618], [2.88, 4.179, 12.619], [4.322, 3.472, 14.748], [2.245, 2.256, 14.732], [0.128, 1.011, 14.729], [3.592, 5.947, 14.7], [1.434, 4.71, 14.756], [2.935, 8.422, 14.699], [0.774, 7.188, 14.68], [2.899, 4.096, 16.898], [0.803, 2.857, 16.91], [3.657, 1.605, 16.902], [2.187, 6.58, 16.897], [0.073, 5.346, 16.915], [1.479, 0.384, 16.898], [4.325, 7.787, 16.89], [1.418, 4.701, 19.042], [4.356, 3.45, 19.081], [2.227, 2.271, 19.078], [0.737, 7.178, 19.089], [3.579, 5.923, 19.096], [0.096, 1.019, 19.068], [2.91, 8.414, 19.07]]}}, {"contact_face": "(211)", "contact_strains_percent": [2.4, -3.5], "area_angstrom2": 43.0, "formula": "Ga36O64V40", "electron_barrier_eV": 0.23, "hole_barrier_eV": 4.39, "interface_energy_J_per_m2": -3.54, "rough_electron_barriers_at_the_semiconductors_upper_and_lower_faces_from_the_field_in_its_middle_eV": [0.7, -0.23], "depth_of_the_deepest_atom_whose_bonding_differs_from_the_bulks_angstrom": 5.0, "k_mesh": [6, 4, 1], "largest_force_eV_per_angstrom": 0.061, "relaxation_settled": true, "thickest_mixed_layer_angstrom": 0.0, "contact_atoms": 40, "contact_atoms_over_3.6_angstrom_from_the_semiconductors": 16, "structure_from_the_learned_potential": {"lattice_angstrom": [[4.984, 0.0, 0.0], [0.0, 8.633, 0.0], [0.185, -3.907, 34.362]], "species": ["V", "V", "V", "V", "V", "V", "V", "V", "V", "V", "V", "V", "O", "O", "O", "O", "O", "O", "O", "O", "Ga", "Ga", "Ga", "Ga", "O", "O", "O", "O", "O", "O", "Ga", "Ga", "Ga", "Ga", "O", "O", "O", "O", "O", "O", "Ga", "Ga", "Ga", "Ga", "O", "O", "O", "O", "O", "O", "Ga", "Ga", "Ga", "Ga", "O", "O", "O", "O", "O", "O", "Ga", "Ga", "Ga", "Ga", "O", "O", "O", "O", "O", "O", "Ga", "Ga", "Ga", "Ga", "O", "O", "O", "O", "O", "O", "Ga", "Ga", "Ga", "Ga", "O", "O", "O", "O", "O", "O", "Ga", "Ga", "Ga", "Ga", "O", "O", "O", "O", "O", "O", "Ga", "Ga", "Ga", "Ga", "O", "O", "O", "O", "O", "O", "O", "O", "V", "V", "V", "V", "V", "V", "V", "V", "V", "V", "V", "V", "V", "V", "V", "V", "V", "V", "V", "V", "V", "V", "V", "V", "V", "V", "V", "V"], "cartesian_positions_angstrom": [[2.253, 7.503, -15.195], [4.746, 3.186, -15.195], [3.5, 5.344, -15.164], [1.007, 1.027, -15.163], [0.053, 7.005, -13.956], [2.546, 2.689, -13.955], [3.75, 0.57, -13.947], [1.259, 4.886, -13.947], [2.664, 6.973, -12.718], [3.664, 4.698, -12.709], [0.172, 2.656, -12.718], [1.169, 0.38, -12.709], [1.922, 3.802, -12.539], [4.413, 8.118, -12.539], [0.803, 6.044, -12.365], [3.298, 1.728, -12.364], [2.162, 8.144, -11.227], [4.655, 3.827, -11.226], [0.815, 1.626, -11.192], [3.306, 5.942, -11.192], [2.536, 1.314, -10.472], [0.043, 5.63, -10.471], [0.086, 2.835, -9.687], [2.577, 7.152, -9.687], [4.017, 1.388, -9.162], [1.525, 5.704, -9.162], [4.343, 7.108, -9.095], [1.852, 2.792, -9.095], [1.802, 0.13, -8.881], [4.295, 4.446, -8.881], [0.038, 8.624, -8.137], [2.53, 4.308, -8.136], [2.498, 1.422, -7.543], [0.006, 5.739, -7.543], [0.74, 1.346, -6.799], [3.232, 5.664, -6.798], [3.273, 2.98, -6.78], [0.78, 7.297, -6.779], [3.512, 8.624, -6.77], [1.02, 4.308, -6.769], [0.005, 2.883, -5.889], [2.496, 7.2, -5.889], [4.977, 0.004, -5.295], [2.485, 4.32, -5.296], [1.74, 8.518, -4.537], [4.222, 1.573, -4.514], [1.516, 2.873, -4.518], [4.233, 4.202, -4.538], [1.73, 5.889, -4.514], [4.008, 7.189, -4.518], [2.492, 1.439, -3.657], [0.0, 5.755, -3.657], [0.0, 2.878, -3.064], [2.492, 7.194, -3.064], [0.757, 4.445, -2.24], [3.249, 2.75, -2.24], [0.979, 1.439, -2.24], [3.249, 0.128, -2.24], [0.757, 7.066, -2.24], [3.471, 5.755, -2.24], [2.492, 4.316, -1.417], [0.0, 0.0, -1.417], [2.492, 1.439, -0.823], [0.0, 5.755, -0.823], [4.228, 1.311, 0.0], [1.736, 3.006, 0.0], [4.005, 4.316, 0.0], [1.736, 5.627, 0.0], [4.228, 7.322, 0.0], [1.513, 8.633, 0.0], [0.0, 2.878, 0.823], [2.492, 7.194, 0.823], [2.492, 4.316, 1.417], [4.984, 8.633, 1.417], [3.249, 5.884, 2.24], [0.757, 4.188, 2.24], [3.471, 2.878, 2.24], [0.757, 1.567, 2.24], [3.249, 8.505, 2.24], [0.979, 7.194, 2.24], [0.0, 5.755, 3.064], [2.492, 1.439, 3.064], [0.0, 2.878, 3.657], [2.492, 7.194, 3.657], [1.736, 2.763, 4.531], [4.213, 4.384, 4.545], [1.474, 5.773, 4.52], [4.228, 7.079, 4.531], [1.72, 0.067, 4.545], [3.966, 1.457, 4.52], [2.449, 4.34, 5.346], [4.941, 8.656, 5.345], [-0.025, 5.707, 5.893], [2.468, 1.391, 5.893], [3.235, 5.581, 6.611], [0.743, 1.264, 6.611], [3.489, -0.005, 6.782], [0.996, 4.312, 6.782], [3.166, 2.841, 7.014], [0.674, 7.158, 7.014], [0.006, 2.811, 7.231], [2.498, 7.128, 7.231], [4.883, 8.08, 8.564], [2.391, 3.763, 8.564], [0.744, 2.795, 8.943], [3.236, 7.112, 8.943], [1.503, 0.335, 8.999], [3.995, 4.652, 8.999], [3.002, 2.596, 10.229], [0.51, 6.912, 10.229], [1.762, 4.747, 10.23], [4.254, 0.43, 10.23], [3.619, 5.876, 10.454], [1.127, 1.559, 10.454], [4.822, 3.752, 10.474], [2.33, 8.069, 10.474], [3.633, 1.514, 11.727], [1.141, 5.831, 11.727], [2.393, 3.671, 11.76], [4.886, 7.987, 11.76], [3.919, 5.352, 12.966], [1.427, 1.035, 12.966], [0.172, 3.189, 12.972], [2.664, 7.506, 12.972], [4.128, 0.668, 14.21], [0.392, 7.139, 14.209], [2.884, 2.823, 14.209], [1.636, 4.985, 14.21], [1.823, 0.342, 15.448], [3.075, 6.821, 15.445], [0.582, 2.504, 15.445], [4.315, 4.659, 15.448], [4.528, -0.025, 16.706], [0.796, 6.453, 16.703], [3.288, 2.136, 16.702], [2.035, 4.292, 16.706], [2.227, 8.282, 17.943], [3.475, 6.119, 17.936], [0.983, 1.802, 17.936], [4.718, 3.966, 17.943]]}, "structure_relaxed_in_r2scan": {"lattice_angstrom": [[4.984, 0.0, 0.0], [0.0, 8.633, 0.0], [0.209, -3.895, 34.284]], "species": ["V", "V", "V", "V", "V", "V", "V", "V", "V", "V", "V", "V", "O", "O", "O", "O", "O", "O", "O", "O", "Ga", "Ga", "Ga", "Ga", "O", "O", "O", "O", "O", "O", "Ga", "Ga", "Ga", "Ga", "O", "O", "O", "O", "O", "O", "Ga", "Ga", "Ga", "Ga", "O", "O", "O", "O", "O", "O", "Ga", "Ga", "Ga", "Ga", "O", "O", "O", "O", "O", "O", "Ga", "Ga", "Ga", "Ga", "O", "O", "O", "O", "O", "O", "Ga", "Ga", "Ga", "Ga", "O", "O", "O", "O", "O", "O", "Ga", "Ga", "Ga", "Ga", "O", "O", "O", "O", "O", "O", "Ga", "Ga", "Ga", "Ga", "O", "O", "O", "O", "O", "O", "Ga", "Ga", "Ga", "Ga", "O", "O", "O", "O", "O", "O", "O", "O", "V", "V", "V", "V", "V", "V", "V", "V", "V", "V", "V", "V", "V", "V", "V", "V", "V", "V", "V", "V", "V", "V", "V", "V", "V", "V", "V", "V"], "cartesian_positions_angstrom": [[2.255, 7.482, -15.191], [4.747, 3.165, -15.191], [3.498, 5.319, -15.175], [1.006, 1.003, -15.175], [0.044, 6.988, -13.943], [2.536, 2.671, -13.943], [3.748, 0.565, -13.93], [1.256, 4.882, -13.93], [2.642, 6.968, -12.709], [3.673, 4.714, -12.701], [0.15, 2.652, -12.709], [1.18, 0.397, -12.701], [1.948, 3.794, -12.53], [4.44, 8.11, -12.53], [0.816, 6.027, -12.321], [3.308, 1.711, -12.321], [2.176, 8.14, -11.195], [4.668, 3.823, -11.195], [0.828, 1.627, -11.146], [3.32, 5.943, -11.146], [2.566, 1.284, -10.518], [0.073, 5.601, -10.518], [0.095, 2.805, -9.702], [2.587, 7.121, -9.702], [3.994, 1.383, -9.124], [1.502, 5.7, -9.124], [4.321, 7.097, -9.011], [1.828, 2.781, -9.011], [1.792, 0.104, -8.84], [4.284, 4.421, -8.84], [0.037, 8.622, -8.139], [2.53, 4.306, -8.139], [2.492, 1.427, -7.57], [0.0, 5.744, -7.57], [0.742, 1.338, -6.752], [3.235, 5.654, -6.752], [3.257, 2.977, -6.726], [0.766, 7.294, -6.726], [3.505, 8.642, -6.725], [1.013, 4.325, -6.725], [0.003, 2.889, -5.897], [2.495, 7.206, -5.897], [4.977, 0.007, -5.308], [2.485, 4.323, -5.308], [1.733, 8.514, -4.501], [4.23, 1.571, -4.476], [1.512, 2.88, -4.484], [4.226, 4.198, -4.501], [1.738, 5.888, -4.476], [4.004, 7.197, -4.484], [2.492, 1.439, -3.657], [0.0, 5.755, -3.657], [0.0, 2.878, -3.064], [2.492, 7.194, -3.064], [0.757, 4.445, -2.24], [3.249, 2.75, -2.24], [0.979, 1.439, -2.24], [3.249, 0.128, -2.24], [0.757, 7.066, -2.24], [3.471, 5.755, -2.24], [2.492, 4.316, -1.417], [0.0, 0.0, -1.417], [2.492, 1.439, -0.823], [0.0, 5.755, -0.823], [4.228, 1.311, 0.0], [1.736, 3.006, 0.0], [4.005, 4.316, 0.0], [1.736, 5.627, 0.0], [4.228, 7.322, 0.0], [1.513, 8.633, 0.0], [0.0, 2.878, 0.823], [2.492, 7.194, 0.823], [2.492, 4.316, 1.417], [4.984, 8.633, 1.417], [3.249, 5.884, 2.24], [0.757, 4.188, 2.24], [3.471, 2.878, 2.24], [0.757, 1.567, 2.24], [3.249, 8.505, 2.24], [0.979, 7.194, 2.24], [0.0, 5.755, 3.064], [2.492, 1.439, 3.064], [0.0, 2.878, 3.657], [2.492, 7.194, 3.657], [1.745, 2.771, 4.482], [4.188, 4.4, 4.487], [1.469, 5.776, 4.473], [4.237, 7.088, 4.482], [1.695, 0.083, 4.487], [3.961, 1.46, 4.473], [2.432, 4.35, 5.362], [4.924, 8.666, 5.362], [-0.039, 5.72, 5.886], [2.452, 1.404, 5.886], [3.218, 5.622, 6.56], [0.726, 1.306, 6.56], [3.444, -0.002, 6.683], [0.952, 4.314, 6.683], [3.162, 2.856, 7.0], [0.671, 7.173, 7.0], [0.011, 2.837, 7.258], [2.504, 7.153, 7.258], [4.963, 7.965, 8.676], [2.471, 3.648, 8.676], [0.786, 2.755, 8.928], [3.278, 7.071, 8.928], [1.558, 0.284, 8.988], [4.05, 4.601, 8.988], [3.03, 2.531, 10.24], [0.538, 6.847, 10.24], [1.788, 4.692, 10.259], [4.28, 0.375, 10.259], [3.661, 5.814, 10.473], [1.168, 1.497, 10.473], [4.891, 3.7, 10.496], [2.399, 8.017, 10.496], [3.681, 1.462, 11.759], [1.189, 5.778, 11.759], [2.445, 3.613, 11.775], [4.937, 7.93, 11.775], [3.954, 5.318, 13.006], [1.461, 1.001, 13.006], [0.204, 3.154, 13.007], [2.696, 7.471, 13.007], [4.156, 0.646, 14.215], [0.418, 7.118, 14.216], [2.91, 2.802, 14.216], [1.664, 4.962, 14.215], [1.851, 0.32, 15.414], [3.096, 6.793, 15.423], [0.604, 2.477, 15.423], [4.343, 4.636, 15.414], [4.549, -0.046, 16.684], [0.819, 6.433, 16.684], [3.311, 2.116, 16.684], [2.057, 4.271, 16.684], [2.245, 8.262, 17.888], [3.491, 6.105, 17.884], [0.998, 1.789, 17.884], [4.737, 3.946, 17.888]]}}], "notes_on_the_results": {"notes": ["in cells 1, 2 and 3 one or more of the contact's atoms have at least four O neighbours, as in their oxide, which the mixed layer's thickness can miss; the barrier is that of this reacted interface", "in cells 1, 2 and 3 the two interfaces together hold much more O than the semiconductor's formula gives, as the search could add and remove atoms; a real contact with less O to draw on could have another barrier", "at electron barriers under 0.27 eV the Fermi level is inside r²SCAN's own conduction band, whose electrons may hold the barrier up", "a negative interface energy may mean that the two crystals gain by reacting, or may come from where a free chemical potential was put in its range. The barrier is that of the arrangements found, and another search could give a different one", "the search could add or remove atoms at the chemical potentials given, as if from a reservoir, and the interface energy includes what that gained; had the two crystals been their only source, with pure elements left over, the same cells would give −0.40 J/m², or less if those elements reacted in turn"]}, "run_times": ["structure search with the learned potential PET-MAD, 3 runs (135 to 215 atoms): 728 to 983 s each on 16 vCPUs (AMD EPYC).", "r²SCAN relaxation in our DFT code, 3 runs (135 to 215 atoms): 226 to 754 s each on 16 vCPUs (AMD EPYC, Intel Xeon).", "r²SCAN single point in our DFT code (215 atoms): 2,720 s on 16 vCPUs (AMD EPYC).", "r²SCAN single point in our DFT code, 2 runs (135 to 140 atoms): 175 to 192 s each on 16 vCPUs (AMD EPYC, Intel Xeon)."]}